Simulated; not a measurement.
{"formula": "CeSnOS2", "space_group": "P4/nmm", "property": "relaxed structure and formation energy", "method": {"name": "r²SCAN", "program": "dft", "known_error": "On layered and molecular crystals in our tests, it missed measured formation enthalpies by 0.09 eV per atom on average, and without dispersion forces made volumes 4% too large. Its competing phases and elements may have used any of our builds. Put on one zero, their energies agreed within 0.13 meV per atom in nine of ten, but about one magnetic run in fifty ended in another state."}, "notes": ["A learned potential took the relaxation's first steps, and DFT finished it. No distortion of lower symmetry was looked for, except any that an order of spins or orbitals brings, so the crystal may be unstable against one.", "The values with spin–orbit coupling rest on a further run, with no atom moved and the spins started along c. All the others leave it out.", "The hull is built from a list of measured and predicted phases of these elements, in the same method. Most of those were relaxed by a learned potential and then loosely by DFT, which in a few left the potential's cell as it was.", "The states at the Fermi level are averaged over about 0.1 eV.", "A label such as S1 counts that element's sites, in the structure's order.", "Our list of phases has no other structure of this formula, so none was compared.", "r²SCAN leaves the 4f electron of trivalent Ce at the Fermi level, which can make an insulator a metal. A partly filled 4f shell has several states in r²SCAN, and a calculation can end in one that is up to 0.1 eV per atom above the lowest.", "r²SCAN can give a metal moments that are too large, or that the real one lacks, and can choose the wrong order.", "The moment on Ce is the spin alone, without the orbital moment, which opposes the spin and is usually larger."], "caution": "Some of these results are doubtful; see the notes after them.", "values": {"formation_energy_eV_per_atom": -1.965, "energy_above_hull_meV_per_atom": 10, "cohesive_energy_eV_per_atom": 5.16, "band_gap_eV": 0.0, "states_at_fermi_level_per_eV_per_atom": 0.9, "unenhanced_sommerfeld_coefficient_mJ_per_K2_per_mol_of_atoms": 2.13, "density_g_per_cm3": 5.46, "volume_Å3_per_atom": 20.63, "magnetic_order": "ferromagnetic", "kind_of_order_is_decided_in_this_method": false, "net_moment_μB_per_formula_unit": 0.59, "formation_energy_with_spin_orbit_eV_per_atom": -1.961, "band_gap_with_spin_orbit_eV": 0.0, "states_at_fermi_level_with_spin_orbit_per_eV_per_atom": 0.87, "dimensions_of_bonding": 2, "is_polar": false, "nearest_neighbours_Å": {"Ce–O": 2.33, "Sn–S": 2.54}, "neighbours": {"Ce": "4 O at 2.33 Å and 4 S at 3.04 Å [1 more S at 3.87 Å]", "Sn": "6 S (1 at 2.54, 4 at 2.76 and 1 at 3.18 Å)", "O": "4 Ce at 2.33 Å", "S1": "5 Sn (4 at 2.76 and 1 at 3.18 Å)", "S2": "1 Sn at 2.54 Å and 4 Ce at 3.04 Å"}, "shortest_distances_of_other_pairs_Å": {"Ce–Ce": 3.77, "Sn–Sn": 3.9}, "lowest_mixture_of_other_formulas": [{"formula": "Ce4O4S3", "space_group": "Pbam", "share_of_atoms": 0.55, "formation_energy_eV_per_atom": -3.19, "structure_is_from": "the Materials Project"}, {"formula": "Sn2S3", "space_group": "Pnma", "share_of_atoms": 0.25, "formation_energy_eV_per_atom": -0.491, "structure_is_from": "the Materials Project"}, {"formula": "SnS", "space_group": "Pnma", "share_of_atoms": 0.2, "formation_energy_eV_per_atom": -0.488, "structure_is_from": "the Materials Project"}], "energy_above_that_mixture_meV_per_atom": 10}, "structure": {"origin_choice": 2, "cell": {"a": 3.895, "c": 13.598}, "sites": [["Ce", "2c", 0.25, 0.25, 0.0945], ["Sn", "2c", 0.25, 0.25, 0.623], ["O", "2a", 0.75, 0.25, 0], ["S", "2c", 0.25, 0.25, 0.3894], ["S", "2c", 0.25, 0.25, 0.8101]], "relaxed_in": "r²SCAN", "before_relaxation": {"source": "a calculated one, made by putting other elements into a structure from the Materials Project or the Crystallography Open Database and relaxing it with the learned potential PET-OMat", "space_group": "P4/nmm", "origin_choice": 2, "cell": {"a": 3.922, "c": 13.535}, "sites": [["Ce", "2c", 0.25, 0.25, 0.0946], ["Sn", "2c", 0.25, 0.25, 0.619], ["O", "2a", 0.75, 0.25, 0], ["S", "2c", 0.25, 0.25, 0.3899], ["S", "2c", 0.25, 0.25, 0.8128]]}}, "notes_on_the_results": {"notes": ["Through its 4 O and 4 S, Ce shares faces with 4 Ce, edges with 4 Ce, and corners with 4 Ce and 4 Sn. Through its 6 S, Sn shares edges with 8 Sn, and corners with 4 Ce and 4 Sn (Sn–S–Sn 173°).", "The strongest bonds, judged by their lengths, form layers, and the shortest contact between those is Sn–S at 3.18 Å.", "The formation energy is relative to fcc Ce, grey Sn, O₂ molecules and orthorhombic S₈.", "The magnetic order is undecided, since the lowest states are too close to rank with confidence."]}, "run_times": {"relaxation_and_ground_state": ["The learned potential PET-MAD, first guess at the structure, which DFT may not use (10 atoms): 10 s on 4 vCPUs (Intel Xeon).", "r²SCAN single point, 11 runs (spin-polarised): from 24 s (10 atoms, 50 k-points) to 4.1 min (10 atoms, 128 k-points, light settings) on 4 vCPUs (Intel Xeon), summing to 19 min.", "r²SCAN relaxation (10 atoms, 196 k-points, spin-polarised, 9 steps): 4.3 min on 4 vCPUs (Intel Xeon Platinum 8488C).", "r²SCAN relaxation (10 atoms, 486 k-points, spin-polarised, 7 steps): 27 s on one H100 GPU.", "r²SCAN single point, 7 runs (10 atoms, light settings): from 13 s (196 k-points) to 65 s (196 k-points, spin-polarised) on 4 vCPUs (Intel Xeon), summing to 5.0 min.", "r²SCAN single point (20 atoms, 128 k-points, spin-polarised, light settings): 4 s on one H100 GPU.", "r²SCAN single point, 3 runs (20 atoms, spin-polarised, light settings): from 17 s (98 k-points) to 38 s (100 k-points) on 16 vCPUs (Intel Xeon), summing to 83 s.", "r²SCAN relaxation, 5 runs (spin-polarised): from 47 s (10 atoms, 196 k-points, 7 steps) to 78 s (20 atoms, 224 k-points, 6 steps) on 16 vCPUs, summing to 4.7 min.", "r²SCAN relaxation (20 atoms, 224 k-points, spin-polarised, 4 steps): 6 s on one H100 GPU.", "r²SCAN single point with band energies (10 atoms, 462 k-points, bands at 206 k-points, spin-polarised): 41 s on 16 vCPUs (Intel Xeon).", "r²SCAN single point with density of states (10 atoms, 96 k-points, 768-point k-mesh for the density of states, spin-polarised): 16 s on 16 vCPUs (AMD EPYC).", "r²SCAN+SOC single point with density of states (10 atoms, 96 k-points, 768-point k-mesh for the density of states): 59 s on 16 vCPUs (Intel Xeon).", "Together these used 4.0 vCPU-hours and 37 s of an H100."]}}